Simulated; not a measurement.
{"formula": "HfTa2Nb", "space_group": "Immm", "property": "relaxed structure and formation energy", "method": {"name": "r²SCAN", "program": "dft", "known_error": "On alloys and other crystals with few anions or none in our tests, it missed measured formation enthalpies by 0.05 eV per atom and volumes by 1.5% on average. Its competing phases and elements may have used any of our builds. Put on one zero, their energies agreed within 0.13 meV per atom in nine of ten, but about one magnetic run in fifty ended in another state."}, "notes": ["A learned potential took the relaxation's first steps, and DFT finished it. No distortion of lower symmetry was looked for, except any that an order of spins or orbitals brings, so the crystal may be unstable against one.", "The values with spin–orbit coupling rest on a further run, with no atom moved. All the others leave it out.", "The hull is built from a list of measured and predicted phases of these elements, in the same method. Most of those were relaxed by a learned potential and then loosely by DFT, which in a few left the potential's cell as it was.", "In our tests the cohesive energies of 22 transition metals missed by 0.4 eV per atom on average, and a compound carries its elements' errors in proportion.", "The states at the Fermi level are averaged over about 0.1 eV.", "The formation energy is relative to hcp Hf, bcc Ta and bcc Nb.", "Our list of phases has no other structure of this formula, so none was compared."], "structure": {"cell": {"a": 3.354, "b": 4.805, "c": 9.402}, "sites": [["Hf", "2a", 0, 0, 0], ["Ta", "4j", 0.5, 0, 0.2633], ["Nb", "2c", 0.5, 0.5, 0]], "relaxed_in": "r²SCAN", "before_relaxation": {"source": "a calculated one from the Alexandria database", "space_group": "Immm", "cell": {"a": 3.366, "b": 4.81, "c": 9.435}, "sites": [["Hf", "2a", 0, 0, 0], ["Ta", "4j", 0.5, 0, 0.2621], ["Nb", "2c", 0.5, 0.5, 0]]}}, "values": {"formation_energy_eV_per_atom": 0.068, "energy_above_hull_meV_per_atom": 74, "cohesive_energy_eV_per_atom": 7.11, "band_gap_eV": 0.0, "states_at_fermi_level_per_eV_per_atom": 1.4, "unenhanced_sommerfeld_coefficient_mJ_per_K2_per_mol_of_atoms": 3.3, "density_g_per_cm3": 13.88, "volume_Å3_per_atom": 18.94, "magnetic_order": "none", "formation_energy_with_spin_orbit_eV_per_atom": 0.065, "band_gap_with_spin_orbit_eV": 0.0, "states_at_fermi_level_with_spin_orbit_per_eV_per_atom": 1.4, "dimensions_of_bonding": 3, "is_polar": false, "nearest_neighbours_Å": {"Ta–Nb": 2.79, "Hf–Nb": 2.93}, "neighbours": {"Hf": "4 Nb at 2.93 Å, 8 Ta (4 at 2.99 and 4 at 3.27 Å) and 2 Hf at 3.35 Å", "Ta": "4 Nb (2 at 2.79 and 2 at 3.45 Å), 6 Ta (4 at 2.94 and 2 at 3.35 Å) and 4 Hf (2 at 2.99 and 2 at 3.27 Å)", "Nb": "8 Ta (4 at 2.79 and 4 at 3.45 Å), 4 Hf at 2.93 Å and 2 Nb at 3.35 Å"}, "lowest_mixture_of_other_formulas": [{"formula": "Ta2Nb3", "space_group": "C2/m", "share_of_atoms": 0.417, "formation_energy_eV_per_atom": -0.005, "structure_is_by_analogy": true}, {"formula": "Ta", "space_group": "P-42_1m", "share_of_atoms": 0.333, "formation_energy_eV_per_atom": -0.01, "lies_below_the_elements_reference": true, "structure_is_from": "the Materials Project"}, {"formula": "Hf", "share_of_atoms": 0.25}], "energy_above_that_mixture_meV_per_atom": 74}, "notes_on_the_results": {"notes": ["No lower state came from starting with parallel or opposed spins."]}, "run_times": {"relaxation_and_ground_state": ["The learned potential PET-MAD, first guess at the structure, which DFT may not use (4 atoms): 14 s on 4 vCPUs (AMD EPYC).", "r²SCAN single point, 16 runs: from 7 s (4 atoms, 120 k-points, spin-polarised) to 29 s (8 atoms, 240 k-points, spin-polarised, light settings) on 4 vCPUs (AMD EPYC), summing to 3.9 min.", "r²SCAN relaxation (4 atoms, 480 k-points, 6 steps): 18 s on 4 vCPUs (AMD EPYC).", "r²SCAN relaxation (4 atoms, 2,880 k-points, 5 steps): 20 s on 16 vCPUs (AMD EPYC).", "r²SCAN single point with band energies (4 atoms, 640 k-points, bands at 438 k-points): 15 s on 4 vCPUs (AMD EPYC).", "r²SCAN single point with density of states (4 atoms, 2,000 k-points): 22 s on 4 vCPUs (AMD EPYC).", "r²SCAN+SOC single point with density of states (4 atoms, 2,000 k-points): 26 s on 16 vCPUs (AMD EPYC).", "Together these used 32 vCPU-minutes."]}}